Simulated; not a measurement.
{"defect": "a dangling bond on N, backed by two Si", "passivant": "O in place of the N", "place": "3.7 Å into the amorphous Si₄O₅N₂ from interface 2, Si(001) under Si₄O₅N₂", "stack": "Si₄O₅N₂ on Si(001)", "series": ["one dangling bond's passivants (at H146, a dangling bond on N, backed by two Si) in a stack of Si₄O₅N₂ on Si(001), by the passivant", "O in place of the N on the dangling bonds in a stack of Si₄O₅N₂ on Si(001)"], "model": "The clean cell has 236 atoms and is 11.5 × 11.5 Å in the plane. It repeats 18 Å of Si and 11 Å of amorphous Si₄O₅N₂, with no vacuum. In the plane the Si has r²SCAN's lattice constant (a = 5.444 Å). The film is one small, fully bonded network of about 2.4 g/cm³, which stands in for the glass. The channel's atoms with one, two and three bonds to O or N number 4, 4 and 1 at interface 1, and 4, 5 and 3 at interface 2. The cell is one of 48 networks that were annealed by switching bonds under a model of springs, with six H atoms on chosen sorts of site. The learned potential PET-MAD relaxed the lowest, and r²SCAN chose among eight for a low energy, a clean gap, a small field in the channel and a usual density. The cell was aged until 47 anneals and pushes with PET-MAD proposed nothing that r²SCAN put 0.01 eV lower. r²SCAN then relaxed its atoms and its period. A real interface has many local structures, and this is only one.", "method": "Plane-wave PAW DFT in our DFT code, with waves that fade out about a cutoff of 510 eV and end at 561, the one k-point (¼, ¼, ¼) and 0.01 eV of Gaussian smearing. The meta-GGA r²SCAN and the screened hybrid HSE06 each relaxed all the atoms, at a fixed lattice. The learned potential PET-MAD, which knows no charge, relaxed 11 starts of the bare defect and 15 with the passivant, and proposed their forms. Rough neutral single points, and then the relaxed states' orbitals, suggested which charges could be stable with the Fermi level between about -1.6 and 2.7 eV on HSE06's scale below. No charge past ±4 was tried, nor past ±2 in a cell that differs from the clean one only by an O atom or an added H. r²SCAN relaxed the likeliest forms, and any that were built by rule, with the charge 0 or −1 when bare and +1 or 0 with the passivant. HSE06 relaxed the lowest of them, and further starts. Each charge's lowest state was then solved again with a free spin and a search for lower electronic states. A charge counts only if it stays at the defect, and its periodic images are removed by this study's own solution of Komsa and Pasquarello's model for layered dielectrics. The single points are only of the charges that HSE06 holds. So small a cell can't show a shallow level. A layer's band edges are calculated apart, in the same functional on a k-mesh, and lined up by the potential at its inner atoms. They are the bulk material's, and lack a thin layer's confinement, though a monolayer's are those of the lone sheet. A crystal's have r²SCAN's shift from spin–orbit coupling, which nothing else has, and a glass's lie in the tails of its bands. No energy has vibrations or temperature.", "known_errors": "Against 10 measured activation energies of H₂'s reaction with dangling bonds and of the H's loss, with zero-point terms, HSE06 was 0.35 eV off on average (16% of their size). That missed our marks, but beat predicting no change between like cases. The others' mean misses were: HISS 0.36 eV (17%), r²SCAN 0.39 eV (18%). At the Si and Ge of a channel, its barriers counted from H₂ in the gas were on average 0.33 eV too low (21%), and its energies to free an H atom 0.48 eV too high (18%). Some of the measured barriers count from H₂ dissolved in the oxide, which could move that first error by 0.1 eV (6%) either way. Those are all in Si, SiGe, SiC or SiO₂, and no other material's, passivant's or step's energy was checked. r²SCAN's anharmonic X–H stretches were on average 2.6% from 12 measured ones, some of them on free surfaces. That failed our check, as it did no better between like cases than predicting no change. Against 10 measured levels of dangling bonds at Si and SiC under SiO₂, HSE06 was 0.58 eV off on average (28% of the gap). That failed our check, as it did no better between like cases than predicting no change. On Si its +1/0 levels were on average 0.31 eV too low (28%), and its 0/−1 levels 0.13 eV too high (12%). On SiC those of a C adatom over a second-layer C, which may not be the measured centre, were 2.01 eV too high (62%). Against 46 measured levels of main-group defects in bulk crystals, placed in the middle of such stacks' channels, HSE06 gave a value for 43, and was 0.13 eV off on average (7% of the gap). That missed our marks, but beat predicting no change between like cases. Against 24 measured levels of transition metals placed likewise, HSE06 was 0.18 eV off on average (13% of the gap). That passed our check. Against 9 measured levels in insulators, which are less surely assigned, HSE06 gave a value for 7, and was 0.54 eV off on average (8% of the insulator's calculated gap), mostly too low. That missed our marks, but beat predicting no change between like cases. Against 36 measured valence offsets at insulators, HSE06 was 0.73 eV off on average (36% of their size), mostly too low. That missed our marks, but beat predicting no change between like cases. HSE06's isotropic hyperfine couplings were a median of 22% from 9 measured ones. That missed our marks, but beat predicting no change between like cases. A 4×4 k-mesh moved r²SCAN's formation energies of seven defects by up to 0.03 eV (about 1%) in a stack on Si that is 12 Å wide, and a Si vacancy's by 0.18 eV (about 5%) in one of 11 Å. The search for forms had one round unless the method says two, and it can miss a lower one, above all in a glass. After one round, a harder search put some charge over 0.1 eV lower in r²SCAN in 18 of 70 random defects, by 0.55 eV on average (19% of those formation energies) and up to 1.3. After two, a third round did so in 8 of 50 others, by 0.47 eV on average (23% of those formation energies) and up to 1.0. A state with fewer than two unpaired electrons had our DFT code's light search for lower electronic states, and its standard one lowered none of 180 such states. In 139 defects, VASP's r²SCAN levels on the same structures differed by 0.02 eV on average (0.8% of the first layer's HSE06 gap). In 73 cases drawn at random, a wider search from another seed found a passivated form over 0.1 eV lower in r²SCAN for 21, by up to 3.44 eV (74% of its binding energy). In 69 cases, VASP's r²SCAN binding energy on the same structures differed by 0.03 eV on average (0.5%).", "notes": ["Bare: The defect may have further levels in its own layer's wider gap, since a charge whose orbital lies in the bands of Si can't be kept on it here.", "Bare: At a level outside the gap of Si, one of the two charges would in time give its carrier to those bands. It stays at the defect here, since this thin cell's gap is wider or its own atoms hold it.", "With the passivant: None of the other charges that were tried gave HSE06 a deep level in that range. This cell can't show a shallow level.", "With the passivant: The defect may have further levels in its own layer's wider gap, since a charge whose orbital lies in the bands of Si can't be kept on it here."], "conventions": "Edges, levels and orbitals count from each functional's own valence edge of Si, where that layer comes nearest to the bare defect. A built-in field makes that edge vary with depth, which moves any energy that changes the charge. A binding energy is what it takes to remove the passivant, and a reaction energy is negative where passivation gives energy off. An energy at an edge or at mid-gap has the Fermi level there in Si, and each defect in its lowest held charge. Atoms keep their numbers in the clean stack, added ones follow those, and z runs across the layers. Each near atom is at its periodic image nearest the defect, so a bond may cross the cell's edge. An IAO charge is an atom's charge in our DFT code's intrinsic atomic orbitals.", "band_edges_eV": {"HSE06": {"Si": {"valence": 0.0, "conduction": 1.13}, "amorphous Si₄O₅N₂": {"valence": -2.33, "conduction": 3.67}}, "HISS": {"Si": {"valence": 0.0, "conduction": 1.41}, "amorphous Si₄O₅N₂": {"valence": -2.66, "conduction": 4.2}}, "TASK": {"Si": {"valence": 0.0, "conduction": 1.0}, "amorphous Si₄O₅N₂": {"valence": -2.24, "conduction": 4.38}}, "r²SCAN": {"Si": {"valence": 0.0, "conduction": 0.76}, "amorphous Si₄O₅N₂": {"valence": -1.93, "conduction": 3.11}}, "G₀W₀ from HSE06, in the bulk crystal, on HSE06's scale, with no like correction to the defect's levels": {"known_error": "G₀W₀'s edges aren't shown to be better than the hybrids'. It has no vertex terms or vibrations, its gap of Si is 1.41 eV, or 26% over the 1.12 measured at room temperature, and a start from r²SCAN made seven crystals' gaps 6 to 15% narrower.", "Si": {"valence": -0.55, "conduction": 0.86}}}, "reaction_energy_at_mid-gap_eV": {"exchanging atoms with O₂ molecules and N₂ molecules": {"HSE06": -4.65, "HISS": -4.91, "r²SCAN": -4.48}}, "effect on the gap of Si": {"bare, it has the charge −1 across the gap, as a fixed charge or an ionised acceptor; with the passivant, it is neutral across the gap": ["HSE06", "r²SCAN"], "bare, it has a deep level in the gap; with the passivant, it is neutral across the gap": ["HISS"]}, "lowest_held_charges_as_the_Fermi_level_rises_through_that_gap": {"bare": {"HSE06": ["−1"], "HISS": ["0", "−1"], "TASK": ["−1"], "r²SCAN": ["−1"]}, "passivated": {"HSE06": ["0"], "HISS": ["0"], "r²SCAN": ["0"]}}, "charge_transition_levels_eV": {"bare": {"0/−1": {"HSE06": -0.05, "HISS": 0.26, "TASK": -0.59}}, "passivated": "No deep level was found."}, "agreement_of_the_functionals": {"all_give_the_reaction_with_the_elements_one_sign": true, "all_give_one_effect_on_the_gap": false}, "bare_at_mid-gap_in_HSE06": [{"charge": "−1", "net_spin_moment_mu_B": 0, "atoms": [{"atom": "N145", "bonds_angstrom": {"Si151": 1.63, "Si153": 1.634}, "bond_angles_degrees": [115.7], "iao_charge": -1.2, "iao_charge_in_the_clean_stack": -1.07}], "largest_move_of_a_host_atom_angstrom": {"within 5 Å": 0.13, "beyond": 0.05}, "localised_orbitals": [{"eV": -0.84, "spin": "both", "filling": 1.0, "share_on_the_near_atoms": 0.45, "largest_shares": {"N145": 0.29}}, {"eV": -0.41, "spin": "both", "filling": 1.0, "share_on_the_near_atoms": 0.9, "largest_shares": {"N145": 0.64}}], "included_correction_for_periodic_images_eV": 0.15}], "passivated_in_HSE06": [{"charge": "0", "net_spin_moment_mu_B": 0, "atoms": [{"atom": "O237", "bonds_angstrom": {"Si151": 1.638, "Si153": 1.64}, "bond_angles_degrees": [122.5], "iao_charge": -0.91}], "new_bonds_angstrom": {"Si151–O237": 1.64, "Si153–O237": 1.64}, "largest_move_of_a_host_atom_angstrom": {"within 5 Å": 0.07, "beyond": 0.04}, "included_correction_for_periodic_images_eV": 0.0, "near_atoms_angstrom": {"O237": [0.0, 0.0, 0.0], "Si151": [1.26, 1.05, 0.09], "Si153": [-1.32, 0.13, 0.96], "O221": [-0.8, 0.98, 2.25], "O217": [-2.43, 0.98, 0.13], "O235": [2.49, 0.47, -0.79], "N123": [1.77, 1.11, 1.7], "N124": [0.7, 2.68, -0.33], "N130": [-1.96, -1.36, 1.54], "Si162": [0.54, 1.76, 2.72], "O196": [0.98, 1.64, -2.69], "Si161": [0.12, 2.76, -1.94], "O190": [-1.47, 2.4, -1.89], "Si170": [-2.38, 2.47, -0.56], "O227": [1.54, -0.9, -3.05], "O193": [0.36, -1.64, 3.23], "Si156": [-1.01, -2.3, 2.68]}}], "charges_tried_and_not_held_with_the_passivant": {"HSE06": {"+1": "a hole lay in the stack's own filled states, wholly or in part"}, "r²SCAN": {"+1": "a hole lay in the stack's own filled states, wholly or in part"}}, "run_times": ["r²SCAN relaxation in our DFT code, 6 runs (235 to 236 atoms): 56 to 401 s each on 16 vCPUs (AMD EPYC, Intel Xeon).", "search of the defect's forms with the learned potential PET-MAD, 2 runs (235 atoms): 128 to 159 s each on 16 vCPUs (AMD EPYC, Intel Xeon).", "r²SCAN single point with a search for lower states in our DFT code, 3 runs (235 to 236 atoms): 86 to 137 s each on 16 vCPUs (AMD EPYC).", "r²SCAN rough single points on the proposed forms in our DFT code, 3 runs (235 atoms): 26 to 258 s each on 16 vCPUs (AMD EPYC, Intel Xeon).", "HSE06 relaxation in our DFT code, 4 runs (235 to 236 atoms): 190 to 4,466 s each on 16 vCPUs (AMD EPYC, Intel Xeon).", "HSE06 single point with a search for lower states in our DFT code, 3 runs (235 to 236 atoms): 29 to 43 s each on one H200.", "HSE06 relaxation in our DFT code, 2 runs (235 atoms): 23 to 35 s each on one H200.", "HISS single point with a search for lower states in our DFT code, 3 runs (235 to 236 atoms): 46 to 60 s each on one H200.", "TASK single point with a search for lower states in our DFT code, 3 runs (235 to 236 atoms): 90 to 492 s each on 16 vCPUs (AMD EPYC).", "HSE06 single point with a search for lower states in our DFT code (235 atoms): 30 s on one H100.", "HISS single point with a search for lower states in our DFT code (235 atoms): 62 s on one H100."]}